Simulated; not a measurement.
{"formula": "Sr2Eu(PO4)2", "space_group": "R-3m", "property": "Bader charges", "method": {"name": "r²SCAN, with Bader's analysis of the density", "program": "our DFT code", "known_error": "In our tests on over 100 crystals, our DFT code's and VASP's mean charges of an element differed by 0.01 e in the median, and by about 0.3 e at most, in perchlorates, where our DFT code's match a calculation with all the electrons."}, "notes": ["A Bader charge is not an oxidation state: in a salt it's usually smaller, and in an alloy it also counts how the atoms share the space.", "Our own script averages the atoms' charges, and gives any maximum of the density on a bond between two like atoms of a non-metal or metalloid to those atoms.", "The remaining notes are on the crystal's structure and ground state.", "r²SCAN can make the volume of a compound of divalent Eu 5% too small.", "r²SCAN puts europium's filled 4f states too high, so the real gap may be much wider than r²SCAN's.", "r²SCAN can choose the wrong magnetic order, or give one to a crystal that really has none."], "caution": "The crystal's structure or ground state is in some doubt; see the notes after the results.", "structure": {"cell": {"a": 5.391, "c": 19.838}, "sites": [["Sr", "6c", 0, 0, 0.2067], ["Eu", "3a", 0, 0, 0], ["P", "6c", 0, 0, 0.4068], ["O", "6c", 0, 0, 0.3296], ["O", "18h", 0.156, 0.844, 0.5667]], "relaxed_in": "r²SCAN", "starting_structure": "a calculated one from the Open Quantum Materials Database"}, "values": {"mean_charges_e": {"Sr": 1.67, "Eu": 1.66, "P": 3.86, "O": -1.59}, "mean_basin_volumes_Å3": {"Sr": 15.8, "Eu": 17.8, "P": 2.7, "O": 14.0}}, "ground_state": {"method": "r²SCAN", "program": "our DFT code", "energy_above_hull_meV_per_atom": 12, "magnetic_order": "ferromagnetic", "kind_of_order_is_decided_in_this_method": false}, "notes_on_the_results": {"notes": ["The remaining notes are on the crystal's structure and ground state.", "The magnetic order is undecided, since the lowest states are too close to rank with confidence.", "The gap depends on the order: in r²SCAN and on the same k-points, another state, with opposed spins and no net moment, has a gap that is 0.12 eV wider."]}, "run_times": {"this_property": ["Our DFT code, r²SCAN single point with Bader charges (13 atoms, 242 k-points, spin-polarised): 68 s on 4 vCPUs (Intel Xeon)."]}}